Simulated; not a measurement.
{"formula": "ScV6Ga6", "space_group": "Immm", "property": "magnetic ordering temperature, exchange couplings and magnons", "method": {"name": "r²SCAN linear response, with a classical Monte Carlo", "program": "The DFT code and UppASD 6.0.2"}, "notes": ["The spins are turned slightly, with all the electrons free to relax, and the energy is mapped on E = −Σ J e·e over pairs of unit vectors, so a positive J favours parallel spins.", "The model leaves out anisotropy, which can hold a collinear order against a small gain.", "The Curie–Weiss temperature is much rougher than an ordering temperature, and can have the wrong sign where couplings compete.", "A coupling's neighbours are the number of such pairs that an atom of its first site has, on average.", "An element's sites are numbered as they come in the structure.", "The remaining notes are on the crystal's structure and ground state.", "r²SCAN can give a metal moments that are too large, or that the real one lacks, and can choose the wrong order."], "caution": "The crystal's structure or ground state is in some doubt; see the notes after the results.", "structure": {"cell": {"a": 5.139, "b": 8.969, "c": 8.914}, "sites": [["Sc", "2a", 0, 0, 0], ["V", "4j", 0.5, 0, 0.2441], ["V", "8k", 0.25, 0.25, 0.25], ["Ga", "4g", 0, 0.3402, 0], ["Ga", "4h", 0, 0.3295, 0.5], ["Ga", "4i", 0, 0, 0.3093]], "relaxed_in": "r²SCAN", "starting_structure": "a calculated one from the Open Quantum Materials Database"}, "values": {"curie_temperature_K": null, "mean_field_temperature_K": null, "curie_weiss_temperature_K": -340, "model_keeps_the_order": false, "magnon_bandwidth_meV": null, "mean_spins_with_what_they_induce_μB": {"V1": 1.13, "V2": 1.33}, "chief_couplings": [{"pair": "V2–V2", "distance_Å": 2.57, "neighbours": 2, "spins": "opposed", "J_meV": -52.9}, {"pair": "V2–V2", "distance_Å": 4.48, "neighbours": 2, "spins": "opposed", "J_meV": 6.2}, {"pair": "V2–V2", "distance_Å": 5.14, "neighbours": 6, "spins": "67% opposed", "J_meV": {"from": -1.4, "to": 25.7}}, {"pair": "V2–V2", "distance_Å": 5.17, "neighbours": 1, "spins": "parallel", "J_meV": 21.2}, {"pair": "V2–V2", "distance_Å": 5.17, "neighbours": 1, "spins": "parallel", "J_meV": 6.2}, {"pair": "V2–V2", "distance_Å": 5.17, "neighbours": 2, "spins": "parallel", "J_meV": -3.0}, {"pair": "V1–V2", "distance_Å": 2.58, "neighbours": 2, "spins": "opposed", "J_meV": -53.7}, {"pair": "V1–V2", "distance_Å": 2.58, "neighbours": 2, "spins": "parallel", "J_meV": -32.1}, {"pair": "V1–V2", "distance_Å": 4.46, "neighbours": 2, "spins": "opposed", "J_meV": 6.5}, {"pair": "V1–V2", "distance_Å": 4.46, "neighbours": 2, "spins": "parallel", "J_meV": 4.8}, {"pair": "V1–V1", "distance_Å": 4.35, "neighbours": 1, "spins": "parallel", "J_meV": 8.9}]}, "ground_state": {"method": "r²SCAN", "program": "dft", "energy_above_hull_meV_per_atom": 122, "magnetic_order": "ferrimagnetic"}, "notes_on_the_results": {"notes": ["In this calculation it is a metal.", "All of one atom's couplings add up to: V1 +76.2, V2 +174 meV. In such a sum each counts as positive where it favours this order. The model fades them out between 12 and 24 Å, and each sum is of the faded ones, though the chief couplings are given whole. Pairs that the crystal's symmetry relates have different couplings in this order, which no Heisenberg model on a rigid lattice would give. One cause may be that the order strains the cell, so that the pairs' lengths differ from those listed by up to 0.04 Å. The couplings are therefore averaged, and then add up to: V1 +35.5, V2 +154 meV. In the model, parallel spins lie 105 meV per spin above this order, with the structure held.", "Cooled in UppASD, the model ends in a spiral or canted state, 11 meV per spin below this order. That gain is 16.0% of the cooled state's energy. In that state the V1–V2 pairs at 2.58 Å that are parallel in this order have a mean cosine of −0.35, and the V1–V2 pairs at 2.58 Å that are opposed in this order have a mean cosine of −0.35. That is for the averaged couplings. With those that were calculated, a small turn lowers this order's energy markedly, so a canted state or another order may lie lower.", "In a classical Monte Carlo (UppASD) the cooled state orders at 224 K, against 595 K in mean field. Since that state isn't the collinear order that was calculated, neither of its temperatures is given as a value. Couplings from small turns may not hold so far from the calculated order, so they suggest only that turning some spins would lower it. Pairs with the small moments of V1 and V2 carry 87% of the couplings. Such moments change their size as they turn, which the model leaves out, so the temperatures are rough. In a ferrimagnet the Curie–Weiss temperature describes only the susceptibility far above the transition, and says little about the transition itself.", "The response is on a k-mesh of 486 points, with a smearing of 0.1 eV.", "A metal's distant couplings converge slowly. In our test on 142 metals of up to 16 atoms, by the force theorem, a k-mesh 1.5 times as fine, with the couplings faded out by 36 Å, changed the mean-field temperature by a median 1%. It changed those stiffnesses and magnon speeds that we would give as values by a median 3%, and one in ten by over 14%, and it reversed the order's stability against small turns in 9 of the metals.", "The remaining notes are on the crystal's structure and ground state.", "In its magnetic order, a distortion strains the crystal by up to 0.9% and shifts atoms by up to 0.05 Å, which is averaged out in the structure that is given."]}, "run_times": {"this_property": ["r²SCAN single point (13 atoms, 75 k-points, spin-polarised, light settings): 26 s on 4 vCPUs (Intel Xeon).", "r²SCAN single point with exchange couplings (13 atoms, 486 k-points, spin-polarised): 17 min on 16 vCPUs (Intel Xeon).", "UppASD, classical Heisenberg Monte Carlo temperature scan with the model's ground state (6 spins and 5,090 couplings per cell, supercells of some thousands of spins): 13 min on 4 vCPUs (AMD EPYC).", "Together these used 5.5 vCPU-hours."]}}